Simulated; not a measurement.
{"formula": "Sc4SeS5", "space_group": "C2/m", "property": "lattice thermal conductivity", "of": {"temperature_K": 300}, "method": {"name": "the phonons' Boltzmann equation with three-phonon, four-phonon and isotope scattering, and wave-like tunnelling between branches, on forces from r²SCAN", "program": "The DFT code, phono3py 4.13 and FourPhonon 1.3, with our own scripts for the force constants", "known_error": "In our test of r²SCAN near 300 K on 44 crystals that are bonded in three dimensions, it lay typically 13% above single crystals' measured values and 50% above polycrystals', and one in ten was off by a factor of 2."}, "notes": ["The crystal is taken as perfectly ordered, and any mixing of its elements on one kind of site, as in a solid solution, would usually lower the conductivity, and greatly if their masses differ widely.", "The conductivity is a mean over directions, for the perfect lattice as it is at 0 K, whether or not that survives to this temperature.", "The force constants were fitted to the forces in 142 randomly displaced supercells, with Born charges found by perturbation theory with r²SCAN.", "The strongest bonds set the cubic forces' share, which says little of a loosely held atom.", "The carriers' medians are weighted by the heat that each mode carries, and that of the free path needn't be the product of the other two. These medians follow whichever modes still carry the heat, so more scattering can raise them.", "The carriers' speed along a direction is only its part that way, and the figures that name no direction are of the mean.", "Branches are counted from the lowest at each wavevector.", "The phonons' mesh has 918 wavevectors, and a listed mode's share of the heat is that of all its equivalent wavevectors together. The modes nearest Γ also stand for the longer waves that the mesh misses, so their shares, and those of the lowest frequencies, depend on the mesh.", "Tunnelling between branches is in the conductivity, and is left out of the shares of the heat and of the medians.", "The grains' walls are taken to scatter every phonon. The values by axis within one grain have the bulk crystal's tunnelling.", "An element's sites are numbered in the order in which the structure lists them.", "Wavevectors q are in the reciprocal axes of the conventional cell."], "caution": "The crystal's structure or ground state is in some doubt; see the notes after the results.", "values": {"conductivity_W_per_m_K": 5.2, "conductivity_by_axis_W_per_m_K": {"a": 4.7, "b": 8.3, "c": 3.0}, "principal_conductivities_W_per_m_K": [2.7, 4.7, 8.3], "isotopically_pure_conductivity_W_per_m_K": 5.3, "conductivity_in_100_nm_grains_W_per_m_K": 3.6, "conductivity_by_axis_within_one_100_nm_grain_W_per_m_K": {"a": 2.9, "b": 6.2, "c": 1.9}, "frequency_below_which_heat_is_carried_in_100_nm_grains_cm-1": {"50%": 83, "90%": 203}, "percent_of_heat_by_the_lowest_three_branches_in_100_nm_grains": 60, "lattice_thermal_diffusivity_mm2_per_s": 3.1, "isochoric_heat_capacity_MJ_per_m3_K": 1.7, "heat_carriers": {"median_free_path_nm": 27, "median_speed_km_per_s": 2.6, "median_lifetime_ps": 9.5, "percent_of_heat_capacity_that_carries_half_the_heat": 1.7}, "heat_carriers_along_the_best_direction": {"median_speed_km_per_s": 2.2, "median_lifetime_ps": 7.8, "percent_of_heat_capacity_that_carries_half_the_heat": 2.1}, "heat_carriers_along_the_worst_direction": {"median_speed_km_per_s": 1.7, "median_lifetime_ps": 18, "percent_of_heat_capacity_that_carries_half_the_heat": 0.33}, "frequency_below_which_heat_is_carried_cm-1": {"50%": 66, "90%": 167}, "percent_of_heat_by_frequency_cm-1": {"0 to 25": 14, "25 to 50": 21, "50 to 75": 21, "75 to 100": 17, "100 to 125": 9, "125 to 150": 6, "150 to 175": 3, "175 to 200": 2, "200 to 225": 2, "225 to 250": 1, "over 250": 5}, "percent_of_heat_by_branch": {"1": 27, "2": 23, "3": 21, "4": 4, "5": 4, "6": 2, "7 to 30": 19}, "modes_that_carry_the_most_heat": [{"branch": 2, "at": "q = (1/3, 0, 0)", "equivalent_wavevectors": 2, "frequency_cm-1": 23, "speed_km_per_s": 3.1, "lifetime_ps": 170, "percent_of_heat": 2.9}, {"branch": 1, "at": "q = (0, 1/17, 1/9)", "equivalent_wavevectors": 4, "frequency_cm-1": 21, "speed_km_per_s": 2.9, "lifetime_ps": 130, "percent_of_heat": 2.5}, {"branch": 1, "at": "q = (1/3, 0, 0)", "equivalent_wavevectors": 2, "frequency_cm-1": 18, "speed_km_per_s": 2.6, "lifetime_ps": 180, "percent_of_heat": 2.2}, {"branch": 3, "at": "q = (0, 1/17, 0)", "equivalent_wavevectors": 2, "frequency_cm-1": 35, "speed_km_per_s": 6.5, "lifetime_ps": 32, "percent_of_heat": 1.8}, {"branch": 1, "at": "q = (0, 0, 1/9)", "equivalent_wavevectors": 2, "frequency_cm-1": 13, "speed_km_per_s": 2.5, "lifetime_ps": 230, "percent_of_heat": 1.8}, {"branch": 3, "at": "q = (1/3, 1/17, 0)", "equivalent_wavevectors": 4, "frequency_cm-1": 52, "speed_km_per_s": 5.7, "lifetime_ps": 18, "percent_of_heat": 1.6}, {"branch": 2, "at": "q = (0, 1/17, 1/9)", "equivalent_wavevectors": 4, "frequency_cm-1": 24, "speed_km_per_s": 3.3, "lifetime_ps": 62, "percent_of_heat": 1.6}, {"branch": 3, "at": "q = (1/3, 1/17, −1/9)", "equivalent_wavevectors": 4, "frequency_cm-1": 58, "speed_km_per_s": 6.0, "lifetime_ps": 14, "percent_of_heat": 1.3}], "heat_capacity_weighted_anharmonic_linewidth_percent_of_frequency": 1.4, "cubic_forces_at_classical_thermal_displacements_percent_of_harmonic": 19, "four_phonon_percent_of_heat_carrying_phonons_scattering": 6, "tunnelling_percent_of_conductivity": 4}, "structure": {"cell": {"a": 16.132, "b": 3.732, "c": 7.65, "beta": 105.49}, "sites": [["Sc", "4i", 0.1809, 0, 0.1175], ["Sc", "4i", 0.495, 0, 0.7297], ["Se", "2a", 0, 0, 0], ["S", "2c", 0, 0, 0.5], ["S", "4i", 0.3386, 0, 0.1343], ["S", "4i", 0.3379, 0, 0.674]], "relaxed_in": "r²SCAN", "starting_structure": "a calculated one from the Alexandria database"}, "ground_state": {"method": "r²SCAN", "program": "dft", "energy_above_hull_meV_per_atom": 95, "magnetic_order": "none"}, "notes_on_the_results": {"notes": ["The direction of the lowest principal value lies 7° from the normal to a and b.", "The conductivity would be 7% higher without four-phonon scattering, and 1% lower in the relaxation-time approximation.", "Our own correction for the longest sound waves, which phono3py's mesh samples poorly, gives 10% of the conductivity.", "Tunnelling isn't calculated again for the mean values without four-phonon scattering, with one isotope of each element and in grains, but is held at 0.20 W/(m K).", "By the fitted force constants, the lowest optical mode at Γ is 93 cm⁻¹, moving the atoms mostly along b, with 56% of its kinetic energy on Sc (31% on Sc2 and 24% on Sc1), 31% on S (13% on S2 and 10% on S3) and 14% on Se; and the lowest mode of the waves that double the cell, at q = (1, 0, 1/2), is 36 cm⁻¹, with 62% of its kinetic energy on S (23% on S2 and 19% on S1) and 38% on Sc (28% on Sc1). Under 40 cm⁻¹ the fit can be off by tens of cm⁻¹, and can hide a weak instability.", "A separate calculation of its harmonic spectrum, by frozen waves, found no imaginary mode at its own wavevectors.", "The remaining notes are on the crystal's structure and ground state.", "In r²SCAN, a gap as narrow as this crystal's is often half the real one, or less."]}, "run_times": {"this_property": ["Drawing of randomly displaced supercells: 1 s on 4 vCPUs (Intel Xeon).", "r²SCAN single point, 98 runs: from 30 s to 2.7 min (both of those: 30 atoms, 3×3×3 k-mesh) on 4 vCPUs, summing to 2.0 h.", "r²SCAN single point, 40 runs: from 10 s (30 atoms, 3×3×3 k-mesh) to 55 s (50 atoms, 48 k-points) on 16 vCPUs, summing to 14 min.", "r²SCAN single point, 8 runs (50 atoms): from 3 s (18 k-points) to 4 s (28 k-points) on one H100 GPU, summing to 26 s.", "r²SCAN DFPT permittivity and Born charges with their ground state (10 atoms, 200 k-points, further k-points of its own for the field's response): 59 s on 16 vCPUs (AMD EPYC).", "phono3py and FourPhonon, phonon Boltzmann transport with three-phonon scattering and randomly sampled four-phonon processes, after a fit of force constants to given forces (10 atoms, 918 three-phonon q-points): 5.2 min on 16 vCPUs (Intel Xeon).", "Together these used 13 vCPU-hours and 26 s of an H100."]}}